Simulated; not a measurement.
{"formula": "Sr2AgAuAs2", "space_group": "P-6m2", "property": "plasma frequency and Fermi velocity", "method": {"name": "r²SCAN+rVV10", "program": "The DFT code and BoltzTraP2 26.3.1", "known_error": "In our tests on 28 metals, its plasma frequencies missed the measured ones by 13% in the median and were mostly too high, most of all in the magnets Fe and FeSn, at 1.7 and 2.6 times the measured."}, "caution": "Some of these results are doubtful; see the notes after them.", "structure": {"cell": {"a": 4.493, "c": 8.368}, "sites": [["Sr", "2g", 0, 0, 0.2505], ["Ag", "1c", "1/3", "2/3", 0], ["Au", "1f", "2/3", "1/3", 0.5], ["As", "1d", "1/3", "2/3", 0.5], ["As", "1e", "2/3", "1/3", 0]], "relaxed_in": "r²SCAN+rVV10", "starting_structure": "a calculated one from the Open Quantum Materials Database"}, "values": {"plasma_frequency_eV": null, "rms_fermi_velocity_1e5_m_per_s": null, "resistivity_times_mean_free_path_1e-16_ohm_m2": null}, "ground_state": {"method": "r²SCAN+rVV10", "program": "dft", "energy_above_hull_meV_per_atom": 1, "magnetic_order": "none"}, "notes_on_the_results": {"notes": ["BoltzTraP2 interpolated the bands from 765 irreducible k-points. The sums over the Fermi surface are at 300 K, without spin–orbit coupling. The plasma frequency is Drude's, unscreened. All electrons are taken to have one mean free path λ, which isn't calculated. Correlations that make electrons heavier are left out. The figures below failed a check, so they are only a guide, and aren't given as values.", "The plasma frequency is 0.86 eV in the ab plane and 0.29 along c, with a root mean square of 0.72. The root-mean-square velocity is 5.17 × 10⁵ m/s. On their own k-mesh, these sums have 0.018 states per eV and atom at the Fermi level.", "The resistivity times λ is 391 × 10⁻¹⁶ Ω m² in the ab plane and 1900 along c, with a harmonic mean of 532. A product of over 999 isn't given as a value, since it is only rough, and the k-mesh's noise can make it far too low.", "With under 0.02 states per eV and atom at the Fermi level the sums are unsure, since the k-meshes may miss or misjudge such small pockets of carriers."]}, "run_times": {"this_property": ["r²SCAN+rVV10 single point with band energies, 2 runs (6 atoms, 405 k-points): 20 s (bands at 64 k-points) and 26 s (bands at 135 k-points) on 4 vCPUs (AMD EPYC).", "r²SCAN+rVV10 single point with band energies, 5 runs (6 atoms, 405 k-points): from 10 s (bands at 288 k-points) to 18 s (bands at 765 k-points) on 16 vCPUs (AMD EPYC), summing to 63 s.", "BoltzTraP2, band interpolation and Boltzmann transport, 4 runs (6 atoms, 5 bands): from 3 s (135 irreducible k-points) to 9 s (765 irreducible k-points) on 4 vCPUs (AMD EPYC), summing to 20 s.", "Together these used 21 vCPU-minutes."]}}